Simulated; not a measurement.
{"material": "amorphous Ge₂₇In₁₉Te₅₄", "family": "selector and phase-change alloys", "design": {"base": "Te", "second": "In", "second_percent": 19, "third": "Ge", "third_percent": 27, "fourth": null, "fourth_percent": 0}, "nominal_atomic_percent": {"Ge": 27.0, "In": 19.0, "Te": 54.0}, "method": "One cell of this glass, which learned potentials quenched from the melt and DFT then relaxed. One cell's values scatter about the glass's. The melts were cooled under a load, which was chosen to bring six trial glasses near their measured densities. So fast a quench leaves more disorder than a real glass has, and the composition may really crystallise or unmix. The cells were relaxed in r²SCAN+rVV10 at one k-point, without spin, first by VASP and then more tightly by our DFT code, which moved this cell's atoms by up to 0.27 Å. The density, the neighbours, the spectrum and HSE06's levels are our DFT code's, of the cells as it left them. The moduli, the formation energy and any dielectric constant are VASP's, of the cells as VASP had left them. A cell counts as relaxed if no force is over 0.15 eV/Å. A learned potential proposes how the ions follow a strain or a field, and directions in which it slides are pinned. That can leave one cell's modulus a fifth too high. The moduli are Voigt's averages, an upper bound. Neighbours are counted within 0.4 Å of the sum of their covalent radii but not across four-membered rings, and their means are over the atoms. The mean bond length averages each kind of bond's median. The formation energy is from the elements' crystals and molecules, whose runs had their own cutoff and k-meshes, with no correction. The electrons' responses are plain r²SCAN's. The spectrum is our DFT code's, of independent electrons on a 2×2×2 mesh, with the empty bands raised by HSE06's shift. Tauc's line is fitted where α is 100,000 to 400,000 per cm. The index is at 1550 nm, from that spectrum alone. The index leaves out the defects' absorption, below the Tauc gap or under 0.25 eV in r²SCAN. A nearly gapless cell's index can be a fifth from the others'. In plain r²SCAN this cell's gap is 0.61 eV at Γ, but 0.51 eV on the spectrum's mesh, so a gap at Γ overstates its band gap.", "check_against_measurements": {"summary": "Against measurements on chalcogenide films and glasses, this method's mean error, and its root-mean-square error in a change, were: density 3% low and 4% (32 cases, and 1 with no value); Young's modulus 14% low and 20% (32 cases); index 7% high and 11% (18 cases); dielectric constant κ 4% high and 24% (8 cases, and 2 with no value); Tauc gap 22% low and 29% (27 cases). Over amorphous materials of all sorts, they were 1% high and 2% for 50 bond lengths, and 1% high and 13% for 53 coordination numbers. Between like materials the Tauc gap did no better than predicting no change. There were too few cases to judge dielectric constant κ. No formation energy or thermal conductivity was compared. The check didn't have our DFT code's relaxation, spectra and levels, so the errors with those are untested.", "properties": {"density": {"bar": "met", "least_change_taken_as_resolved": "10%"}, "Young's modulus": {"bar": "missed, with an error in a change of 20%, against a bar of 13% and 44% for predicting no change", "least_change_taken_as_resolved": "22%"}, "refractive index": {"bar": "missed, with an error in a change of 11%, against a bar of 3.5% and 22% for predicting no change", "least_change_taken_as_resolved": "13%"}, "mean bond length": {"bar": "missed, with an error in a change of 2.7% among films, against a bar of 2% and 22% for predicting no change", "least_change_taken_as_resolved": "4%"}, "mean coordination number": {"bar": "missed, with an error in a change of 13% (15% among films), against a bar of 10% and 69% for predicting no change", "least_change_taken_as_resolved": "17%"}}, "failed": {"Tauc gap, between like materials": "an error in a change of 29%, against a bar of 9% and 24% for predicting no change"}}, "atoms_in_the_cell": {"Ge": 28, "In": 20, "Te": 56}, "density_g_per_cm3": 5.469, "youngs_modulus_gpa": null, "mean_coordination": 3.154, "mean_bond_length_angstrom": 2.754, "formation_energy_ev_per_atom": -0.104, "static_dielectric_constant": 19.389, "refractive_index": 3.903, "tauc_gap_ev": 0.797, "bulk_modulus_gpa": null, "shear_modulus_gpa": null, "electronic_dielectric_constant": 12.883, "hse06_gap_between_levels_at_gamma_ev": 0.85, "failures": [], "structure_from_the_learned_potential": {"cubic_cell_side_angstrom": 14.918, "positions_angstrom": {"Ge": [[7.185, 12.941, 7.481], [8.561, 9.71, 8.091], [13.837, 2.391, 2.661], [10.945, 12.625, 6.562], [12.874, 5.701, 1.5], [3.843, 4.157, 12.721], [10.549, 12.757, 13.986], [14.314, 0.203, 7.83], [8.888, 10.218, 2.267], [14.025, 4.99, 14.304], [13.793, 0.198, 5.433], [0.315, 7.799, 2.366], [12.173, 14.823, 14.529], [10.707, 3.114, 11.678], [1.483, 13.425, 1.755], [7.02, 11.331, 0.821], [5.066, 12.324, 4.1], [2.758, 6.552, 3.515], [12.393, 6.348, 12.954], [10.616, 10.118, 6.786], [10.564, 9.689, 10.847], [1.831, 13.068, 10.987], [11.251, 13.756, 3.019], [1.295, 2.734, 10.35], [9.464, 1.589, 13.268], [3.053, 6.141, 0.985], [0.262, 1.932, 12.591], [3.294, 3.816, 0.18]], "In": [[3.908, 9.685, 8.887], [12.705, 14.654, 10.826], [6.405, 13.755, 12.222], [5.971, 4.498, 5.869], [11.859, 8.804, 13.787], [9.468, 3.294, 7.187], [3.335, 0.05, 0.584], [10.994, 6.687, 8.929], [1.552, 6.993, 5.932], [10.113, 6.359, 4.801], [7.009, 8.232, 3.19], [2.311, 2.892, 6.379], [8.095, 0.24, 5.413], [1.738, 10.105, 3.382], [2.952, 5.288, 9.037], [0.601, 10.871, 7.902], [3.94, 10.467, 12.849], [9.066, 5.956, 0.586], [7.826, 1.2, 9.874], [5.268, 6.981, 14.675]], "Te": [[8.092, 2.995, 4.669], [8.402, 7.539, 9.559], [11.641, 5.006, 6.736], [14.86, 9.299, 5.627], [1.241, 2.203, 0.163], [5.768, 14.172, 9.49], [14.496, 5.442, 3.498], [3.064, 12.079, 7.805], [11.311, 11.573, 1.414], [6.369, 10.427, 6.905], [12.268, 9.237, 8.643], [2.302, 12.797, 4.223], [12.682, 8.364, 1.618], [9.742, 0.56, 7.709], [4.037, 7.279, 7.412], [3.692, 13.341, 13.081], [6.621, 5.578, 1.824], [0.533, 4.83, 7.479], [9.969, 14.5, 11.566], [9.062, 12.698, 4.433], [4.733, 3.213, 8.077], [11.043, 8.957, 4.504], [9.882, 5.43, 12.849], [14.826, 14.201, 12.681], [7.891, 11.63, 13.253], [4.854, 9.713, 0.459], [5.96, 5.608, 12.336], [4.203, 8.737, 4.055], [0.935, 11.084, 0.784], [13.095, 2.025, 9.256], [0.947, 7.205, 14.763], [11.945, 1.777, 4.609], [5.862, 13.52, 1.761], [7.511, 6.871, 5.787], [3.626, 1.886, 11.496], [9.929, 0.82, 0.839], [8.159, 3.975, 9.563], [9.138, 8.687, 14.848], [10.659, 4.662, 2.506], [0.957, 1.359, 4.237], [13.12, 12.612, 4.778], [12.299, 11.241, 12.492], [9.203, 11.689, 9.687], [5.691, 9.638, 10.951], [5.07, 2.166, 1.126], [1.912, 0.594, 8.232], [1.858, 5.482, 11.617], [13.433, 12.766, 8.707], [13.904, 14.642, 1.728], [12.712, 2.479, 13.555], [1.151, 8.904, 9.909], [5.401, 14.431, 5.811], [13.025, 5.658, 10.556], [1.159, 10.546, 12.159], [6.903, 1.569, 12.744], [3.795, 4.172, 4.11]]}}, "structure_relaxed_by_dft": {"cubic_cell_side_angstrom": 15.161, "positions_angstrom": {"Ge": [[7.469, 13.082, 7.659], [8.64, 9.851, 8.275], [14.381, 2.397, 2.787], [10.998, 12.847, 6.778], [13.003, 5.872, 1.58], [3.812, 4.134, 12.73], [10.779, 13.298, 14.668], [14.573, 0.5, 8.121], [8.943, 10.337, 2.183], [14.089, 5.264, 14.551], [14.068, 0.306, 5.7], [0.382, 7.67, 2.574], [13.038, 14.735, 14.832], [11.292, 2.86, 12.807], [1.698, 13.528, 1.769], [6.976, 11.405, 0.744], [5.254, 12.446, 4.2], [2.809, 6.632, 3.283], [12.468, 6.566, 13.133], [10.619, 10.311, 6.862], [10.907, 9.72, 11.009], [1.426, 13.314, 10.399], [11.719, 13.925, 3.221], [1.396, 2.06, 10.963], [9.582, 1.306, 13.717], [3.047, 6.126, 0.758], [14.784, 2.971, 13.656], [3.33, 3.792, 0.009]], "In": [[3.543, 9.773, 9.302], [12.993, 0.147, 11.189], [6.464, 14.063, 12.525], [6.11, 4.57, 5.701], [12.119, 9.008, 14.187], [9.538, 3.375, 7.246], [3.686, 14.964, 0.56], [11.064, 6.852, 9.037], [1.79, 7.07, 5.82], [10.223, 6.551, 4.843], [7.128, 8.311, 2.932], [2.399, 3.096, 6.248], [8.323, 0.266, 5.512], [2.061, 10.345, 3.4], [3.05, 5.311, 8.924], [0.116, 10.851, 7.75], [3.824, 10.979, 12.933], [9.189, 6.138, 0.506], [8.269, 1.161, 10.115], [5.117, 7.208, 14.64]], "Te": [[8.255, 2.985, 4.652], [8.389, 7.51, 9.437], [11.676, 5.149, 6.808], [0.092, 9.19, 5.117], [1.332, 2.218, 0.449], [6.159, 14.408, 9.708], [14.542, 5.377, 3.601], [2.822, 12.306, 8.286], [11.719, 11.811, 1.544], [6.438, 10.673, 7.143], [12.416, 9.317, 8.55], [2.507, 12.982, 4.293], [13.012, 8.515, 1.725], [10.058, 0.665, 7.749], [4.051, 7.542, 7.55], [3.702, 13.818, 13.094], [6.637, 5.773, 1.476], [0.588, 4.988, 7.336], [10.299, 14.702, 11.793], [9.392, 13.005, 4.537], [4.832, 3.274, 7.889], [11.017, 9.186, 4.532], [10.111, 5.286, 13.158], [15.001, 14.803, 13.062], [8.007, 12.005, 13.572], [4.71, 9.928, 0.256], [5.653, 5.895, 12.227], [4.343, 8.728, 3.951], [1.004, 11.154, 0.926], [13.392, 2.356, 9.502], [0.876, 7.102, 14.778], [12.337, 1.871, 4.668], [6.022, 13.655, 1.866], [7.524, 7.0, 5.577], [4.105, 1.946, 11.423], [9.565, 0.201, 0.896], [8.197, 3.94, 9.596], [9.328, 8.866, 15.036], [10.729, 4.872, 2.512], [1.125, 1.231, 4.46], [13.408, 12.904, 5.241], [12.448, 11.244, 12.619], [9.379, 11.668, 10.017], [5.6, 10.018, 11.096], [5.133, 2.172, 0.948], [1.956, 0.966, 8.436], [1.667, 4.908, 11.329], [13.904, 13.342, 9.238], [14.429, 14.691, 1.985], [12.625, 2.309, 15.125], [1.007, 8.889, 10.282], [5.677, 14.521, 5.974], [13.118, 5.919, 10.725], [1.061, 10.999, 12.035], [7.155, 1.648, 12.918], [3.902, 4.28, 3.969]]}}, "structure_as_vasp_had_left_it": {"cubic_cell_side_angstrom": 15.161, "positions_angstrom": {"Ge": [[7.442, 13.088, 7.655], [8.637, 9.844, 8.275], [14.354, 2.412, 2.786], [11.008, 12.839, 6.767], [13.036, 5.87, 1.596], [3.862, 4.143, 12.771], [10.741, 13.313, 14.619], [14.53, 0.484, 8.116], [8.998, 10.354, 2.21], [14.122, 5.298, 14.557], [14.047, 0.29, 5.686], [0.413, 7.671, 2.611], [13.054, 14.749, 14.76], [11.229, 2.875, 12.697], [1.677, 13.534, 1.749], [7.007, 11.415, 0.769], [5.238, 12.449, 4.183], [2.83, 6.645, 3.294], [12.493, 6.595, 13.135], [10.622, 10.299, 6.861], [10.895, 9.744, 11.01], [1.394, 13.287, 10.409], [11.705, 13.92, 3.205], [1.249, 2.278, 11.018], [9.534, 1.341, 13.697], [3.1, 6.146, 0.776], [14.846, 3.037, 13.614], [3.359, 3.806, 0.043]], "In": [[3.661, 9.831, 9.218], [12.976, 0.12, 11.163], [6.44, 14.019, 12.503], [6.089, 4.548, 5.729], [12.113, 9.04, 14.195], [9.53, 3.357, 7.238], [3.675, 14.973, 0.544], [11.085, 6.841, 9.042], [1.801, 7.052, 5.843], [10.235, 6.519, 4.838], [7.151, 8.317, 2.957], [2.363, 3.065, 6.325], [8.305, 0.255, 5.484], [2.046, 10.334, 3.393], [3.085, 5.327, 8.962], [0.145, 10.854, 7.753], [3.795, 10.906, 12.954], [9.195, 6.114, 0.516], [8.219, 1.157, 10.107], [5.197, 7.17, 14.63]], "Te": [[8.242, 2.983, 4.633], [8.401, 7.512, 9.469], [11.695, 5.121, 6.814], [0.099, 9.205, 5.167], [1.333, 2.242, 0.445], [6.101, 14.399, 9.69], [14.545, 5.387, 3.645], [2.803, 12.348, 8.245], [11.684, 11.811, 1.503], [6.425, 10.66, 7.134], [12.426, 9.322, 8.559], [2.487, 12.99, 4.275], [13.032, 8.518, 1.731], [10.02, 0.633, 7.745], [4.107, 7.518, 7.529], [3.674, 13.756, 13.092], [6.654, 5.736, 1.528], [0.587, 4.998, 7.423], [10.264, 14.717, 11.786], [9.376, 12.975, 4.532], [4.826, 3.239, 7.935], [11.046, 9.167, 4.534], [10.123, 5.332, 13.138], [15.05, 14.814, 12.991], [8.039, 12.0, 13.585], [4.764, 9.894, 0.278], [5.827, 5.775, 12.268], [4.35, 8.746, 3.986], [1.003, 11.156, 0.895], [13.303, 2.344, 9.461], [0.909, 7.139, 14.827], [12.3, 1.846, 4.652], [6.026, 13.676, 1.858], [7.54, 6.968, 5.609], [3.942, 1.908, 11.51], [9.598, 0.249, 0.884], [8.197, 3.946, 9.6], [9.323, 8.86, 15.058], [10.766, 4.834, 2.503], [1.098, 1.241, 4.462], [13.413, 12.883, 5.21], [12.431, 11.292, 12.619], [9.374, 11.693, 9.99], [5.623, 9.985, 11.133], [5.143, 2.167, 0.993], [1.893, 0.949, 8.518], [1.771, 5.12, 11.435], [13.866, 13.307, 9.214], [14.407, 14.715, 1.95], [12.633, 2.328, 14.989], [1.088, 8.881, 10.131], [5.648, 14.527, 5.963], [13.159, 5.912, 10.735], [1.038, 10.902, 11.993], [7.088, 1.625, 12.907], [3.859, 4.261, 4.014]]}}, "notes_on_the_results": {"why_null": "Values of youngs_modulus_gpa, bulk_modulus_gpa and shear_modulus_gpa that aren't known to be sound are left out."}, "run_times": ["melt and quench on a learned NEP in LAMMPS, and an anneal on PET-MAD-S 1.6, 6 runs (96 to 104 atoms): 1,259 to 1,650 s each on 4 vCPUs (AMD EPYC).", "r²SCAN+rVV10 relaxation in our DFT code, 6 runs (96 to 104 atoms): 74 to 245 s each on 8 vCPUs (AMD EPYC, Intel Xeon).", "r²SCAN optical spectrum and HSE06 levels in our DFT code, 6 runs (96 to 104 atoms): 107 to 173 s each on 16 vCPUs (AMD EPYC)."]}